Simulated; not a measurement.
{"formula": "Ga2TiO5", "space_group": "P2_1", "property": "Seebeck coefficient against doping and temperature", "of": {"carriers": "holes"}, "method": {"name": "Boltzmann equation at a constant relaxation time, on HSE06's bands with spin–orbit coupling, as our own script fitted them to its levels and r²SCAN's", "program": "The DFT code and BoltzTraP2 26.3.1", "known_error": "In our only tests with gaps over 1 eV in r²SCAN, on three oxides and TiCoSb, whose gaps reach 2.2 eV, it fell short of all 14 measured coefficients, typically by a third. Our checks add no k-points between the lines that a note describes, so a value can occasionally be off by several times what they show, above all where many bands cross near an edge, as in a supercell."}, "notes": ["Each mass is that of one parabolic band with as many holes and the same conductivity or Seebeck coefficient.", "The values without an axis are for grains of all orientations side by side. In so low a symmetry the axes are the conductivity's principal ones, which are found anew at each doping and temperature.", "While one sign of carrier conducts, the coefficient depends on how the relaxation time changes with energy, and not on its length. The second set of values has scattering in proportion to the density of states, which in doped crystals missed measurements by more, nearly always falling short, and sometimes had the wrong sign.", "Doping only moves the Fermi level in the static crystal's bands, which is crude at 10²¹ per cm³. Phonon drag and polarons are left out, and whether the crystal can be so doped or so heated isn't calculated.", "The remaining notes are on the crystal's structure and ground state.", "In a wide-gap oxide of Ti, V, Nb, Ta, Mo or W, the gap in r²SCAN is typically 0 to 15% below the measured edge of absorption, by our tests."], "caution": "Some of these results are doubtful; see the notes after them.", "values": {"net_doping_per_cm3": [1e+18, 1e+19, 1e+20, 1e+21], "seebeck_coefficient_microvolt_per_K": {"300 K": [592, 394, 206, 83], "600 K": [718, 520, 326, 158], "900 K": [795, 597, 400, 215]}, "seebeck_coefficient_with_scattering_by_density_of_states_microvolt_per_K": {"300 K": [537, 339, 147, -17], "600 K": [633, 435, 239, 55], "900 K": [703, 505, 307, 116]}, "seebeck_coefficient_by_axis_microvolt_per_K": {"best conducting": {"300 K": [585, 387, 199, 74], "600 K": [707, 509, 314, 146], "900 K": [783, 585, 388, 203]}, "second": {"300 K": [580, 383, 193, 105], "600 K": [722, 524, 333, 174], "900 K": [804, 606, 409, 221]}, "third": {"300 K": [635, 437, 244, 67], "600 K": [736, 538, 339, 159], "900 K": [806, 607, 410, 228]}}, "conductivity_over_relaxation_time_1e18_per_ohm_m_s": {"300 K": [0.013, 0.13, 1.2, 7.7], "600 K": [0.0074, 0.073, 0.71, 5.3], "900 K": [0.0044, 0.044, 0.43, 3.7]}, "conductivity_over_relaxation_time_by_axis_1e18_per_ohm_m_s": {"best conducting": {"300 K": [0.02, 0.2, 1.8, 11], "600 K": [0.01, 0.1, 0.99, 7.2], "900 K": [0.0059, 0.059, 0.58, 4.8]}, "second": {"300 K": [0.013, 0.13, 1.2, 7.5], "600 K": [0.0066, 0.066, 0.64, 5.2], "900 K": [0.0042, 0.042, 0.41, 3.7]}, "third": {"300 K": [0.0068, 0.068, 0.7, 4.9], "600 K": [0.0051, 0.051, 0.49, 3.6], "900 K": [0.0032, 0.032, 0.32, 2.7]}}, "fermi_level_below_the_valence_band_top_eV": {"300 K": [-0.12, -0.06, 0.01, 0.11], "600 K": [-0.31, -0.19, -0.07, 0.07], "900 K": [-0.55, -0.37, -0.19, 0.0]}, "conductivity_mass_in_electron_masses": {"300 K": [2.1, 2.2, 2.3, 3.7], "600 K": [3.8, 3.8, 4.0, 5.3], "900 K": [6.4, 6.4, 6.5, 7.5]}, "seebeck_mass_in_electron_masses": {"300 K": [2.1, 2.1, 2.2, 2.9], "600 K": [2.8, 2.9, 2.9, 3.3], "900 K": [3.4, 3.5, 3.5, 3.6]}, "highest_power_factor_over_relaxation_time_1e10_W_per_m_K2_s": {"300 K": 5.7, "600 K": 13, "900 K": 17}, "doping_at_that_power_factor_per_cm3": {"300 K": 2e+20, "600 K": 1e+21, "900 K": 1e+21}, "seebeck_coefficient_at_that_power_factor_microvolt_per_K": {"300 K": 144, "600 K": 160, "900 K": 215}, "gap_of_these_bands_eV": 4.84}, "structure": {"cell": {"a": 5.217, "b": 9.892, "c": 7.319, "beta": 110.52}, "sites": [["Ga", "2a", 0.1212, 0, 0.4047], ["Ga", "2a", 0.223, 0.3113, 0.9298], ["Ga", "2a", 0.223, 0.6852, 0.9313], ["Ga", "2a", 0.2285, 0.6831, 0.4321], ["Ti", "2a", 0.1407, 0.9992, 0.9091], ["Ti", "2a", 0.2408, 0.3109, 0.4349], ["O", "2a", 0.0151, 0.4988, 0.3729], ["O", "2a", 0.0124, 0.5014, 0.8841], ["O", "2a", 0.1115, 0.683, 0.1555], ["O", "2a", 0.1316, 0.3336, 0.6558], ["O", "2a", 0.1237, 0.3224, 0.1577], ["O", "2a", 0.1131, 0.6744, 0.6511], ["O", "2a", 0.3988, 0.1346, 0.4788], ["O", "2a", 0.4067, 0.1308, 0.9737], ["O", "2a", 0.4027, 0.8662, 0.972], ["O", "2a", 0.4024, 0.865, 0.4802]], "relaxed_in": "r²SCAN", "starting_structure": "a calculated one from the Materials Project"}, "ground_state": {"method": "r²SCAN", "program": "dft", "energy_above_hull_meV_per_atom": 40, "magnetic_order": "none"}, "notes_on_the_results": {"notes": ["The bands are r²SCAN's, corrected by a fit to HSE06's own levels at 37 k-points. Near the edges the fit misses a point that is left out of it by about 2 meV, on average.", "The bands have a gap of 4.84 eV, against a gap of 3.59 eV in r²SCAN with spin–orbit coupling.", "Within 0.3 eV of their top, the valence bands have maxima at Γ (one valley), at the zone-boundary point k = (0, 0.5, 0) (one valley, 0.16 eV lower), at Γ (one valley, 0.22 eV lower), at a point near k = (0.36, 0, 0.07) (2 valleys, in one spin–orbit branch, 0.24 eV lower) and further off at other points. Here k is in the reciprocal axes of the conventional cell. Valleys with a barrier of under 15 meV between them count as one. Where the coupling parts the spins, a valley that is named for a point may lie beside it. Where two bands cross, the interpolation can make the crossing look like a valley.", "The sums count the calculated bands' states within 1.2 eV of the band edges, with BoltzTraP2's limit on the Fermi function's argument (fd._FD_XMAX) set to 60. For the second set, our script finds the mean squared velocity at each energy in bins of 0.005 meV, on up to eight randomly shifted k-meshes.", "BoltzTraP2 interpolated the bands from 280 k-points that symmetry leaves distinct, and misses further points near the edges by about 1 meV. The crystal's lattice planes lie up to 9.9 Å apart, so each k-point near a band edge was put on a line of 12 across the zone, at right angles to those planes. As a check, the sums were repeated with lines of half as many, and with a Fourier series that is smoother from one line to the next, each time with other random shifts. That changes the given tables of Seebeck coefficients and conductivities by 4% or less, with a coefficient's size taken as at least 86 μV/K and at most 500.", "The highest power factor is sought among the dopings of 10¹⁷ to 10²¹ per cm³ that give the coefficient the carriers' own sign, and leave the Fermi level within 0.5 eV of the gap. At 900 K it is still rising at one of those limits."]}, "run_times": {"this_property": ["r²SCAN+SOC single point with band energies, 5 runs (32 atoms, 36 k-points): from 34 s (bands at 7 k-points) to 2.2 min (bands at 42 k-points) on 16 vCPUs, summing to 7.0 min.", "Gaussian-process model of a hybrid's correction to the bands, 3 runs: 1 to 2 s each on 4 vCPUs (AMD EPYC), summing to 5 s.", "HSE06+SOC single point with band energies, 5 runs (32 atoms, 12 k-points, bands at 6 k-points, light settings): 4.2 to 5.6 min each on 32 vCPUs (Intel Xeon), summing to 25 min.", "r²SCAN+SOC single point with band energies, 4 runs (32 atoms, 36 k-points): from 3.8 min (bands at 47 k-points) to 4.2 min (bands at 48 k-points) on 16 vCPUs (Intel Xeon), summing to 15 min.", "BoltzTraP2, band interpolation and Boltzmann transport, 3 runs (32 atoms, 60 bands): from 59 s (148 irreducible k-points) to 77 s (280 irreducible k-points) on 4 vCPUs (AMD EPYC), summing to 3.4 min.", "BoltzTraP2, band interpolation and search for valleys (32 atoms, 60 bands, 97 irreducible k-points): 3 s on 4 vCPUs (AMD EPYC).", "Together these used 20 vCPU-hours."]}}